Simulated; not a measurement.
{"formula": "CaIr2AlSi", "space_group": "P4/nmm", "property": "electric field gradients and quadrupole couplings", "method": {"name": "r²SCAN", "program": "dft", "known_error": "These runs use's own PAW data, which differ from the ground state's."}, "notes": ["The gradients are for atoms at rest. Vzz is the tensor's principal value of largest size. A coupling is the size of eQVzz/h, for the isotope's tabulated quadrupole moment Q (Stone, IAEA, INDC(NDS)-0833, 2021). A site's number counts its element's sites in the structure's order.", "Spin–orbit coupling is left out, which can move the gradients at and beside Ir. In our tests it moved some heavy elements' by next to nothing, and Bi's in Bi₂Se₃ by over half."], "caution": "Some of these results are doubtful; see the notes after them.", "structure": {"origin_choice": 2, "cell": {"a": 4.099, "c": 10.237}, "sites": [["Ca", "2c", 0.25, 0.25, 0.2449], ["Ir", "2a", 0.75, 0.25, 0], ["Ir", "2c", 0.25, 0.25, 0.644], ["Al", "2b", 0.75, 0.25, 0.5], ["Si", "2c", 0.25, 0.25, 0.8784]], "relaxed_in": "r²SCAN", "starting_structure": "a guess, made by putting other elements into another crystal's structure, and relaxing or resizing it with learned potentials"}, "values": {"sites": {"Ca": {"Vzz_1e21_V_per_m2": 1.27, "asymmetry": 0.0, "isotope": "43Ca", "quadrupole_coupling_size_MHz": 1.26, "highest_NQR_line_MHz": 0.269}, "Ir1": {"Vzz_1e21_V_per_m2": 22.0, "asymmetry": 0.0, "Vzz_axis": "along c", "isotope": "191Ir", "quadrupole_coupling_size_MHz": 435, "highest_NQR_line_MHz": 218}, "Ir2": {"Vzz_1e21_V_per_m2": -22.1, "asymmetry": 0.0, "Vzz_axis": "along c (towards a neighbouring Si)", "isotope": "191Ir", "quadrupole_coupling_size_MHz": 435, "highest_NQR_line_MHz": 218}, "Al": {"Vzz_1e21_V_per_m2": -0.19, "asymmetry": 0.0, "isotope": "27Al", "quadrupole_coupling_size_MHz": 0.685, "highest_NQR_line_MHz": 0.206}, "Si": {"Vzz_1e21_V_per_m2": -2.19, "asymmetry": 0.0}}}, "ground_state": {"method": "r²SCAN", "program": "dft", "energy_above_hull_meV_per_atom": 0, "magnetic_order": "none"}, "notes_on_the_results": {"notes": ["By Löwdin's projections in the DFT code, Ir1's d orbitals hold 8.14 electrons, and dxy + dx²−y² − (dxz + dyz)/2 − dz² is −0.25, with z along the axis of Vzz; Ir2's d orbitals hold 8.31 electrons, and dxy + dx²−y² − (dxz + dyz)/2 − dz² is +0.18, with z along the axis of Vzz. These counts move charge from anions to cations, so they compare only between sites with like neighbours, and to about 0.03 electron. A positive imbalance makes Vzz more positive, but uneven p orbitals, which aren't counted, often outweigh it.", "The gradient at Ir1 and Ir2 is less sure than the known error says.", "At Ca, Al and Si, a coarser mesh of k-points may change the gradient by up to a quarter, or by 0.04 × 10²¹ V/m² where it is small."]}, "run_times": {"this_property": ["r²SCAN single point with electric field gradients (10 atoms, 2,312 k-points): 35 s on 4 vCPUs (Intel Xeon).", "r²SCAN single point with electric field gradients on a coarser k-mesh as a check (10 atoms, 1,152 k-points): 45 s on 4 vCPUs (Intel Xeon).", "r²SCAN single point (10 atoms, 576 k-points): 27 s on 4 vCPUs (AMD EPYC).", "Together these used 7.1 vCPU-minutes."]}}